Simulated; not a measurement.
{"subject": "Segregation of Zn in place of Ni to the Σ5 (310)[001] symmetric tilt boundary of NiAl (CsCl type)", "series": ["Guests in place of Ni at the Σ5 (310)[001] symmetric tilt boundary of NiAl (CsCl type), in which the guest changes", "Zn in place of Ni at the grain boundaries of NiAl (CsCl type), in which the boundary changes"], "method": "Plane-wave PAW r²SCAN, at a cutoff of 480 eV, with no spin–orbit coupling, zero-point energy or entropy. The periodic cell has 168 sites and one guest for every 0.78 nm² of the boundary, 8.6 Å from its images. Its size is fixed, and its second boundary, whose atoms are held, is 13.1 Å away. The learned potential PET-MAD proposed forms at the boundary from 33 starts. r²SCAN relaxed 4 of those forms, mostly the likeliest to be lowest. The perfect crystal, in a cell of 128 sites, was searched likewise. Throughout, the perfect crystal included, the guest replaces one Ni atom. It may prefer another sort of site, which isn't compared here. A guest beside a vacancy wasn't tried, and a large one may lie lower there. Relaxations ran to 0.015 eV/Å, looser than the program's default, on 5 k-points with a Gaussian smearing of 0.25 eV. Each energy is a single point on 28 k-points, at a smearing of 0.15 eV, with a search for lower electronic states, extrapolated to no smearing. In those the program solves a few k-points and interpolates to the rest, which isn't its default, and the search's trials take a coarser mesh. The other cells' meshes are about as dense. The other methods are such single points on r²SCAN's lowest structures, scaled to their own volume of NiAl: PBEsol (360 eV, lengths × 0.9993) and RPBE (360 eV, lengths × 1.0186). Neighbours are an element's atoms up to 1.25 times as far as its nearest. A Bader charge is left out where the program warned that the basins are ill-defined. A segregation energy is a form's energy less that of the guest's lowest form in the perfect crystal, so a negative one means that the boundary binds it. Whether the guest would dissolve or precipitate isn't tested.", "known_errors": "In our tests on 6 cases in conducting compounds, twice the area moved the lowest segregation energy by 0.03 eV on average (3% of the mean size, and at most 0.05 eV), and the change in the work of separation by 0.02 eV on average (2% of the mean size, and at most 0.03 eV). Harder searches on other potentials found a form over 0.05 eV lower, in the bulk or at the boundary, in 1 of 20 random cases, and on the faces in 1 of 20. The wider cells were of NiAl, RuAl and TiN, the searches were in those, ZrN and TaN, and neither had a silicide or an antisite.", "lab_check": "Too few measurements could be compared to pass or fail our segregation energies in conducting compounds. Against the only one, a loosely measured free energy in NiAl, r²SCAN bound the guest too strongly, by 438% of the measured size.", "clean_boundary": {"method": "r²SCAN", "crystal": "CsCl type", "sigma": 5, "disorientation_deg": 36.87, "energy_J_m2": 1.22, "excess_volume_A": 0.39, "work_of_separation_J_m2": 3.52, "roomiest_hole_radius_A": 2.18, "roomiest_hole_radius_in_the_bulk_A": 1.6, "repeat_in_coincidence_cells": 1, "found_by": "A search of 664 trials on interatomic potentials, ranked by the learned PET-MAD, varied the grains' slide, the boundary's number of atoms and its repeat, at the crystal's composition. r²SCAN relaxed the lowest candidates, and this is the lowest of those that ended soundly, or the simplest that ties with it."}, "in_the_perfect_crystal": [{"form": "in place of Ni", "r²SCAN": {"site_without_the_guest": {"neighbours": "8 Al at a mean 2.48 Å and 6 Ni at a mean 2.86 Å", "Voronoi_volume_A3": 11.7}, "guest_to_neighbours_A": {"Al": [2.56, 2.56, 2.56, 2.56, 2.56, 2.56, 2.56, 2.56], "Ni": [2.85, 2.85, 2.85, 2.85, 2.85, 2.85]}, "guest_Voronoi_volume_A3": 12.5, "largest_move_of_the_host_A": 0.08, "guest_Bader_charge_e": -1.06}}], "at_the_boundary": [{"form": "in place of Ni, 1.2 Å from the plane", "such_places_per_nm2": 7.71, "r²SCAN": {"site_without_the_guest": {"neighbours": "5 Ni at a mean 2.71 Å and 6 Al at a mean 2.48 Å", "Voronoi_volume_A3": 12.6}, "guest_to_neighbours_A": {"Ni": [2.31, 2.81, 2.83, 2.83, 2.87], "Al": [2.56, 2.56, 2.6, 2.6, 2.7, 2.7]}, "guest_Voronoi_volume_A3": 13.8, "largest_move_of_the_host_A": 0.17, "guest_Bader_charge_e": -0.49, "segregation_energy_eV": -0.64}}, {"form": "in place of Ni, on the plane (the roomiest site)", "such_places_per_nm2": 3.86, "r²SCAN": {"site_without_the_guest": {"neighbours": "8 Al at a mean 2.55 Å and 6 Ni at a mean 3.01 Å", "Voronoi_volume_A3": 13.4}, "guest_off_that_site_A": 0.35, "guest_to_neighbours_A": {"Al": [2.59, 2.59, 2.59, 2.59, 2.83, 2.83, 2.83, 2.83], "Ni": [2.72, 2.73, 2.83, 2.83, 3.22, 3.22]}, "guest_Voronoi_volume_A3": 14.5, "largest_move_of_the_host_A": 0.18, "segregation_energy_eV": -0.45}}, {"form": "in place of Ni, 2.0 Å from the plane", "such_places_per_nm2": 7.71, "r²SCAN": {"site_without_the_guest": {"neighbours": "8 Al at a mean 2.51 Å and 5 Ni at a mean 2.86 Å", "Voronoi_volume_A3": 12.3}, "guest_to_neighbours_A": {"Al": [2.54, 2.54, 2.56, 2.56, 2.65, 2.65, 2.66, 2.66], "Ni": [2.62, 2.83, 2.83, 2.89, 3.07]}, "guest_Voronoi_volume_A3": 13.4, "largest_move_of_the_host_A": 0.14, "segregation_energy_eV": -0.22}}, {"form": "in place of Ni, 3.0 Å from the plane (the tightest site)", "such_places_per_nm2": 7.71, "r²SCAN": {"site_without_the_guest": {"neighbours": "8 Al at a mean 2.47 Å and 6 Ni at a mean 2.89 Å", "Voronoi_volume_A3": 11.7}, "guest_to_neighbours_A": {"Al": [2.5, 2.5, 2.52, 2.52, 2.6, 2.6, 2.62, 2.62], "Ni": [2.64, 2.84, 2.84, 2.87, 3.06, 3.07]}, "guest_Voronoi_volume_A3": 12.6, "largest_move_of_the_host_A": 0.14, "segregation_energy_eV": 0.01}}], "lowest_form": {"segregation_energy_eV": {"r²SCAN": -0.64, "PBEsol": -0.63, "RPBE": -0.62}, "agreement": "The methods agree on the sign. In r²SCAN, PBEsol and RPBE the boundary binds the guest. They span 0.02 eV, or 3% of the largest."}, "cohesion": {"method": "The cell is parted at the weakest cut that was found for the clean boundary (others may be as weak) by 13 Å of vacuum, with a dipole correction, and relaxed. The change in the work of separation is the guest's energy on the faces less that in its lowest form at the boundary (Rice and Wang's measure), so a positive one strengthens it and a negative one embrittles it. This is ideal brittle parting, with no plasticity, and it matters only as far as the guest gathers there. r²SCAN relaxed 3 of the potential's forms on the faces.", "lab_check": "Too few measurements could be compared to pass or fail our changes to cohesion in conducting compounds. r²SCAN had the right sign for 0 of 2 guests that mechanical tests find to strengthen NiAl's boundaries, or for 2 of 2 with the guest left where the cut finds it. No other compound was checked.", "doubts": ["Some of these results are doubtful; see the notes after them."], "with_the_guest_in_its_lowest_form_on_or_just_under_either_face": {"form": "in place of Ni, 0.2 Å beyond the outermost plane of a face that ends in Al and Ni", "r²SCAN": {"site_without_the_guest": {"neighbours": "4 Al at a mean 2.39 Å and 4 Ni at a mean 2.79 Å"}, "guest_off_that_site_A": 0.4, "guest_to_neighbours_A": {"Ni": [2.62, 2.8, 2.81, 3.22], "Al": [2.62, 2.62, 2.69, 2.69]}, "largest_move_of_the_host_A": 0.09, "guest_Bader_charge_e": -0.19, "change_in_work_function_eV": -0.06, "segregation_energy_eV": -1.75}, "change_in_work_of_separation_eV_per_guest": {"r²SCAN": -1.1, "PBEsol": -1.1, "RPBE": -1.02}, "at_this_coverage": {"r²SCAN": {"J_m2": -0.23, "percent_of_the_clean_work": -6.4}}, "agreement": "The methods agree on the sign. In r²SCAN, PBEsol and RPBE it lowers the work of separation of the boundary. They span 0.08 eV, or 7% of the largest."}, "with_the_guest_left_where_that_cut_finds_it": {"form": "in place of Ni, 0.3 Å beyond the outermost plane of a face that ends in Ni", "r²SCAN": {"site_without_the_guest": {"neighbours": "4 Al at a mean 2.38 Å and 3 Ni at a mean 2.83 Å"}, "guest_off_that_site_A": 0.35, "guest_to_neighbours_A": {"Al": [2.61, 2.62, 2.62, 2.62], "Ni": [2.77, 2.77, 3.15]}, "largest_move_of_the_host_A": 0.12, "guest_Bader_charge_e": -0.36, "change_in_work_function_eV": 0.0, "segregation_energy_eV": -1.74}, "change_in_work_of_separation_eV_per_guest": {"r²SCAN": -1.1, "PBEsol": -1.11, "RPBE": -1.04}, "at_this_coverage": {"r²SCAN": {"J_m2": -0.23, "percent_of_the_clean_work": -6.4}}, "agreement": "The methods agree on the sign. In r²SCAN, PBEsol and RPBE it lowers the work of this parting, which isn't the easiest. They span 0.07 eV, or 6% of the largest."}, "notes_on_the_results": {"doubts": ["In r²SCAN, on the faces, the cell without the guest is magnetic, which may be an artefact."]}}, "structure": {"about": "The lowest form at the boundary, relaxed in r²SCAN, in Å, from the guest outwards. The boundary is normal to z.", "cell": [[8.591, 0.0, 0.0], [0.0, 9.056, 0.0], [0.0, 0.0, 26.144]], "atoms": "Zn 0.00 0.00 0.00; Ni 0.00 0.21 2.30; Al 1.50 -1.87 -0.90; Al -1.50 -1.87 -0.90; Al -1.46 0.95 -1.93; Al 1.46 0.95 -1.93; Al -1.46 1.99 1.09; Al 1.46 1.99 1.09; Ni 0.00 -0.89 -2.66; Ni 2.82 0.06 -0.14; Ni -2.82 0.06 -0.14; Ni 0.00 2.69 -0.99; Ni 0.00 -2.75 0.98; Ni -2.85 0.17 2.24; Ni 2.85 0.17 2.23; Al -1.43 -1.71 2.88; Al 1.43 -1.71 2.88; Ni -2.86 2.69 -0.96; Ni 2.86 2.69 -0.96; Ni 2.87 -0.89 -2.71; Ni -2.88 -0.89 -2.71; Ni 0.00 -3.56 -1.94; Ni -2.86 -2.75 1.03; Ni 2.87 -2.75 1.03; Ni 0.00 1.83 -3.69; Ni 0.00 2.79 3.08; Al -1.45 1.02 3.99; Al 1.45 1.02 3.99; Al 4.30 -1.79 -0.84; Al -1.44 -4.50 -0.24; Al 1.44 -4.50 -0.24; Al 4.30 0.93 -1.87; Al 1.43 0.01 -4.56; Al -1.43 0.01 -4.56; Al -1.43 -2.66 -3.72; Al 1.43 -2.66 -3.72; Al -4.29 1.91 1.05; Al 1.43 3.65 -2.83; Al -1.43 3.65 -2.83; Ni 0.00 -0.83 4.77; Ni -2.89 -3.59 -1.97; Ni 2.89 -3.59 -1.97; Ni 2.88 1.84 -3.71; Ni -2.88 1.84 -3.71; Ni -2.88 2.79 3.07; Ni 2.88 2.79 3.07; Al -1.43 -4.41 2.31; Al 1.44 -4.41 2.31; Ni 0.00 -3.49 4.00; Al -4.29 -1.70 2.87; Ni -2.86 -0.84 4.77; Ni 2.86 -0.84 4.77; Ni 0.00 -1.78 -5.54; Al -4.29 1.00 3.97; Ni -2.86 -3.47 4.00; Ni 2.86 -3.47 4.00; Ni 0.00 1.91 5.78; Al -4.29 -4.49 -0.24; Al 4.29 0.01 -4.57; Al 4.30 -2.67 -3.73; Al 4.30 3.63 -2.83; Al 1.43 2.76 -5.51; Al -1.43 2.76 -5.51; Al -1.44 3.73 4.90; Al 1.44 3.73 4.90; Ni 0.00 0.93 -6.36; Ni 0.00 -4.47 -4.65; Ni 2.86 -1.77 -5.52; Ni -2.86 -1.77 -5.52; Al -1.43 -2.61 5.78; Al 1.43 -2.61 5.78; Al -4.29 -4.42 2.31; Ni -2.87 1.91 5.78; Ni 2.87 1.91 5.79; Al 1.43 0.07 6.63; Al -1.43 0.07 6.63; Ni 2.86 0.93 -6.37; Ni -2.86 0.93 -6.37; Ni 2.86 -4.47 -4.65; Ni -2.86 -4.47 -4.65; Al 1.43 -0.86 -7.31; Al -1.44 -0.86 -7.31; Al 1.43 -3.56 -6.45; Al -1.44 -3.56 -6.45; Al -4.30 3.74 4.90; Al 4.29 2.76 -5.52; Al 4.30 -2.61 5.78; Ni 0.00 -1.72 7.58; Al 4.30 0.07 6.63; Ni 0.00 -4.41 6.73; Ni 0.00 3.68 -7.31; Al 1.43 2.81 7.59; Al -1.43 2.81 7.59; Ni 2.86 -1.72 7.58; Ni -2.86 -1.72 7.58; Ni 0.00 0.98 8.43; Al 4.29 -0.87 -7.30; Al 1.43 1.87 -8.19; Al -1.43 1.87 -8.19; Al 4.29 -3.55 -6.45; Ni 2.86 -4.41 6.73; Ni -2.86 -4.41 6.73; Ni 2.86 3.68 -7.31; Ni -2.86 3.68 -7.31; Ni 0.00 -2.63 -8.30; Ni 2.86 0.98 8.44; Ni -2.87 0.98 8.44; Ni 0.00 0.02 -9.07; Al 4.29 2.82 7.59; Ni 2.86 -2.63 -8.30; Ni -2.87 -2.63 -8.30; Al 1.43 -3.51 8.53; Al -1.43 -3.51 8.53; Al 4.29 1.87 -8.19; Ni 2.86 0.02 -9.07; Ni -2.87 0.02 -9.07; Al 1.43 -0.83 9.37; Al -1.43 -0.83 9.37; Ni 0.00 3.72 9.39; Al 4.29 -3.51 8.53; Al 1.43 -4.46 -9.12; Al -1.43 -4.46 -9.12; Al 4.29 -0.83 9.37; Ni 0.00 2.83 -10.03; Al 1.43 -1.74 -10.18; Al -1.44 -1.74 -10.18; Ni 2.86 3.72 9.39; Ni -2.87 3.72 9.39; Al 1.43 1.89 10.26; Al -1.43 1.89 10.26; Ni 0.00 -2.61 10.38; Ni 2.86 2.83 -10.03; Ni -2.87 2.83 -10.03; Al 1.43 0.97 -10.76; Al -1.44 0.97 -10.76; Al 4.29 -4.46 -9.12; Ni 2.86 -2.61 10.38; Ni -2.87 -2.61 10.38; Ni 0.00 0.04 11.14; Al 4.29 -1.74 -10.18; Al 4.29 1.89 10.26; Ni 0.00 -3.60 -10.85; Ni 2.86 0.04 11.14; Ni -2.87 0.04 11.14; Al 4.29 0.97 -10.76; Ni 2.86 -3.60 -10.85; Ni -2.87 -3.60 -10.85; Ni 0.00 -0.73 -12.03; Al 1.43 -4.45 11.20; Al -1.43 -4.45 11.20; Ni 2.86 -0.73 -12.03; Ni -2.87 -0.73 -12.03; Ni 0.00 2.84 12.10; Al 1.43 -1.74 12.26; Al -1.44 -1.74 12.26; Al 1.43 3.66 -12.03; Al -1.44 3.66 -12.03; Ni 2.86 2.84 12.11; Ni -2.87 2.84 12.11; Al 4.29 -4.45 11.20; Al 1.43 0.97 12.84; Al -1.44 0.97 12.84; Al 4.29 -1.74 12.26; Al 4.29 3.66 -12.03; Ni 0.00 -3.60 12.93; Al 4.29 0.97 12.84; Ni 2.86 -3.60 12.93; Ni -2.87 -3.60 12.93"}, "run_times": ["relaxations with the learned potential PET-MAD, which propose the guest's sites, 3 runs (128 to 168 atoms): 33 to 280 s each on 16 vCPUs (AMD EPYC, Intel Xeon).", "r²SCAN relaxation, 8 runs (128 to 168 atoms): 86 to 278 s each on 8 vCPUs (AMD EPYC).", "r²SCAN single point, with a search for lower electronic states, in the DFT code, 8 runs (128 to 168 atoms): 30 to 75 s each on one H200.", "PBEsol stresses of the perfect crystal, for its lattice, in the DFT code (2 atoms): 5 s on 16 vCPUs (AMD EPYC).", "PBEsol single point, with a search for lower electronic states, in the DFT code, 6 runs (128 to 168 atoms): 17 to 35 s each on one H200.", "PBEsol single point, with a search for lower electronic states, in the DFT code (128 atoms): 56 s on 16 vCPUs (AMD EPYC).", "RPBE stresses of the perfect crystal, for its lattice, in the DFT code (2 atoms): 7 s on 16 vCPUs (AMD EPYC).", "RPBE single point, with a search for lower electronic states, in the DFT code, 6 runs (128 to 168 atoms): 19 to 38 s each on one H200.", "RPBE single point, with a search for lower electronic states, in the DFT code (128 atoms): 88 s on 16 vCPUs (AMD EPYC).", "r²SCAN single point, with a search for lower electronic states, in the DFT code, 2 runs (168 atoms): 49 to 107 s each on one H100.", "r²SCAN relaxation, 5 runs (168 atoms): 21 to 29 s each on one H200."]}